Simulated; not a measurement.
{"formula": "SrCuZn2F8", "space_group": "Cmmm", "property": "relaxed structure and formation energy", "method": {"name": "r²SCAN", "program": "dft", "known_error": "On oxides and halides in our tests, it missed measured formation enthalpies by 0.07 eV per atom and volumes by 1% on average. Its competing phases and elements may have used any of our builds. Put on one zero, their energies agreed within 0.13 meV per atom in nine of ten, but about one magnetic run in fifty ended in another state."}, "notes": ["A learned potential took the relaxation's first steps, and DFT finished it. No distortion of lower symmetry was looked for, except any that an order of spins or orbitals brings, so the crystal may be unstable against one.", "The hull is built from a list of measured and predicted phases of these elements, in the same method. Most of those were relaxed by a learned potential and then loosely by DFT, which in a few left the potential's cell as it was.", "In our tests the cohesive energies of 22 transition metals missed by 0.4 eV per atom on average, and a compound carries its elements' errors in proportion.", "A label such as F1 counts that element's sites, in the structure's order.", "The formation energy is relative to fcc Sr (ferromagnetic in r²SCAN, unlike the real metal; the moments lower that metal by about 8 meV per Sr atom), fcc Cu, hcp Zn and F₂ molecules.", "Our list of phases has no other structure of this formula, so none was compared.", "r²SCAN can choose the wrong magnetic order, or give one to a crystal that really has none."], "caution": "Some of these results are doubtful; see the notes after them.", "values": {"formation_energy_eV_per_atom": -2.73, "energy_above_hull_meV_per_atom": 93, "cohesive_energy_eV_per_atom": 4.04, "band_gap_eV": 1.14, "gap_is_direct": false, "least_direct_gap_eV": 1.16, "density_g_per_cm3": 4.5, "volume_Å3_per_atom": 13.36, "magnetic_order": "ferromagnetic", "kind_of_order_is_decided_in_this_method": false, "net_moment_μB_per_formula_unit": 1.0, "dimensions_of_bonding": 3, "is_polar": false, "nearest_neighbours_Å": {"Cu–F": 1.94, "Zn–F": 2.02, "Sr–F": 2.35}, "neighbours": {"Sr": "6 F (4 at 2.35 and 2 at 2.40 Å) [SrF₆ octahedron, angles 72 to 108°]", "Cu": "6 F (4 at 1.94 and 2 at 2.27 Å) [CuF₆ octahedron, uneven bonds]", "Zn": "6 F (2 at 2.02, 2 at 2.03 and 2 at 2.13 Å) [ZnF₆ octahedron, angles 70 to 104°]", "F1": "2 Zn at 2.13 Å (110° apart) and 1 Sr at 2.40 Å", "F2": "2 Zn at 2.03 Å (97° apart) and 1 Cu at 2.27 Å", "F3": "1 Cu at 1.94 Å, 1 Zn at 2.02 Å (Cu–F–Zn 140°) and 1 Sr at 2.35 Å"}, "shortest_distances_of_other_pairs_Å": {"Zn–Zn": 3.04, "Sr–Cu": 3.26, "Cu–Zn": 3.72, "Sr–Zn": 3.82}, "lowest_mixture_of_other_formulas": [{"formula": "ZnF2", "space_group": "P4_2/mnm", "share_of_atoms": 0.5, "formation_energy_eV_per_atom": -2.591, "structure_is_from": "the Materials Project"}, {"formula": "SrCuF4", "space_group": "I4/mcm", "share_of_atoms": 0.5, "formation_energy_eV_per_atom": -3.055, "structure_is_from": "the Materials Project"}], "energy_above_that_mixture_meV_per_atom": 93}, "structure": {"cell": {"a": 6.792, "b": 7.23, "c": 6.528}, "sites": [["Sr", "2a", 0, 0, 0], ["Cu", "2d", 0, 0, 0.5], ["Zn", "4l", 0, 0.5, 0.2675], ["F", "4i", 0, 0.3321, 0], ["F", "4j", 0, 0.3137, 0.5], ["F", "8o", 0.2028, 0, 0.2913]], "relaxed_in": "r²SCAN", "before_relaxation": {"source": "a calculated one from the Alexandria database", "space_group": "Cmmm", "cell": {"a": 6.941, "b": 7.378, "c": 6.596}, "sites": [["Sr", "2a", 0, 0, 0], ["Cu", "2d", 0, 0, 0.5], ["Zn", "4l", 0, 0.5, 0.2668], ["F", "4i", 0, 0.3314, 0], ["F", "4j", 0, 0.3161, 0.5], ["F", "8o", 0.2008, 0, 0.29]]}}, "notes_on_the_results": {"notes": ["Another state ties with parallel spins, which are shown by convention.", "The lowest orders that were compared lie within 1 meV per magnetic atom of each other, so in this method the crystal would order only below about 10 K, if at all, unless other pairs of spins couple more strongly.", "Through its 6 F, Sr shares edges with 2 Cu, and corners with 8 Zn. Through its 6 F, Cu shares edges with 2 Sr, and corners with 8 Zn. Through its 6 F, Zn shares edges with 2 Zn, and corners with 4 Sr and 4 Cu.", "The magnetic order is undecided, since the lowest states are too close to rank with confidence.", "The gap depends on the order: in r²SCAN and on the same k-points, another state, with opposed spins and no net moment, has a gap that is 0.09 eV wider.", "The band gap is indirect, from a point near k = (0, 0.44, 0.5) to the zone-boundary point k = (0, 1, 0). Both edges of the gap belong to the minority spin. The least direct gap within one spin lies at a point near k = (0, 0.44, 0.5). Here k is in the reciprocal axes of the conventional cell.", "Without a U, the gap in r²SCAN of a compound with moments on an open d shell can be several times too narrow."]}, "run_times": {"relaxation_and_ground_state": ["The learned potential PET-MAD, first guess at the structure, which DFT may not use (12 atoms): 15 s on 4 vCPUs (AMD EPYC).", "r²SCAN single point, 10 runs: from 7 s (12 atoms, 72 k-points, light settings) to 25 s (12 atoms, 256 k-points, spin-polarised) on 4 vCPUs (AMD EPYC), summing to 2.3 min.", "r²SCAN single point (24 atoms, 128 k-points, spin-polarised): 16 s on 16 vCPUs (AMD EPYC).", "r²SCAN relaxation (12 atoms, 72 k-points, spin-polarised, 6 steps): 12 s on 16 vCPUs (AMD EPYC).", "r²SCAN single point with band energies, 2 runs (12 atoms, 256 k-points, spin-polarised): 10 s (bands at 25 k-points) and 15 s (bands at 91 k-points) on 16 vCPUs (AMD EPYC).", "Together these used 24 vCPU-minutes."]}}